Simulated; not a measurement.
{"formula": "Cs3TbAc2Se6", "space_group": "C2/m", "property": "relaxed structure and formation energy", "method": {"name": "r²SCAN+rVV10", "program": "our DFT code", "known_error": "On compounds with a large volume per atom in our tests, it missed measured formation enthalpies by 0.06 eV per atom and volumes by 1.7% on average."}, "notes": ["A learned potential took the relaxation's first steps, and DFT finished it. No distortion of lower symmetry was looked for, except any that an order of spins or orbitals brings, so the crystal may be unstable against one.", "The values with spin–orbit coupling rest on a further run, with no atom moved. All the others leave it out. In our tests on six compounds, our DFT code and VASP differed by 0.01 eV per atom on average in the coupling's effect on the formation energy.", "The hull is built from a list of measured and predicted phases of these elements, in the same method. Most of those were relaxed by a learned potential and then loosely by DFT, which in a few left the potential's cell as it was.", "A label such as Cs1 counts that element's sites, in the structure's order.", "The formation energy is relative to bcc Cs, hcp Tb (taken without spin, though weak 5d moments would lower that metal by about 20 meV per atom in r²SCAN with 4f frozen), fcc Ac and trigonal Se.", "Our list of phases has no other structure of this formula, so none was compared.", "Tb is calculated as trivalent, with its 4f electrons held in the core, so their moment and levels are left out. Its PAW file is pslibrary's, regenerated with an added f projector that was set by agreement with VASP.", "Holding 4f in the core leaves false steps in formation energy from one lanthanide to the next. The energy above the hull mostly cancels these steps. A frozen 4f shell overstates the lanthanides' contraction. In our r²SCAN tests against measured cells, insulators' volumes were typically 2% too large with Pr or Nd and 1 to 2% too small with Dy to Tm, against 0.5% too large with Y, La or Lu.", "Actinium has no stable isotope, so this crystal is radioactive.", "The gap in r²SCAN+rVV10 is usually too narrow, but the 4f levels that are left out, above all Pr's and Tb's, can really lie inside a wide gap, and make the real one narrower still.", "With spin–orbit coupling a gap in r²SCAN+rVV10 is usually too narrow, so it needn't be nearer the real one than the gap without.", "Its values with spin–orbit coupling are our DFT code's without it, plus the changes that VASP finds in r²SCAN, since our DFT code can't add it with our PAW files that hold 4f electrons in the core."], "values": {"formation_energy_eV_per_atom": -2.072, "energy_above_hull_meV_per_atom": 13, "band_gap_eV": 2.5, "gap_is_direct": false, "least_direct_gap_eV": 2.69, "density_g_per_cm3": 5.69, "volume_Å3_per_atom": 36.13, "magnetic_order_without_4f_moments": "none", "formation_energy_with_spin_orbit_eV_per_atom": -2.059, "band_gap_with_spin_orbit_eV": 2.34, "least_direct_gap_with_spin_orbit_eV": 2.56, "dimensions_of_bonding": 3, "is_polar": false, "nearest_neighbours_Å": {"Tb–Se": 2.93, "Ac–Se": 3.11, "Cs–Se": 3.58}, "neighbours": {"Cs1": "6 Se (4 at 3.58 and 2 at 3.73 Å) [CsSe₆ octahedron, angles 72 to 108°]", "Cs2": "6 Se (2 at 3.58, 2 at 3.60 and 2 at 3.71 Å) [CsSe₆ octahedron, angles 72 to 105°]", "Tb": "6 Se at 2.93 Å [TbSe₆ octahedron]", "Ac": "6 Se (4 at 3.11 and 2 at 3.12 Å) [AcSe₆ octahedron, angles 81 to 95°]", "Se1": "1 Tb at 2.93 Å, 2 Ac at 3.12 Å and 3 Cs (2 at 3.60 and 1 at 3.73 Å)", "Se2": "1 Tb at 2.93 Å, 2 Ac at 3.11 Å and 3 Cs (2 at 3.58 and 1 at 3.71 Å)"}, "lowest_mixture_of_other_formulas": [{"formula": "CsAcSe2", "space_group": "R-3m", "share_of_atoms": 0.667, "formation_energy_eV_per_atom": -2.103, "structure_is_from": "Alexandria"}, {"formula": "CsTbSe2", "space_group": "P6_3/mmc", "share_of_atoms": 0.333, "formation_energy_eV_per_atom": -2.048, "structure_is_by_analogy": true}], "energy_above_that_mixture_meV_per_atom": 13}, "structure": {"cell": {"a": 7.748, "b": 13.416, "c": 8.732, "beta": 107.22}, "sites": [["Cs", "2a", 0, 0, 0], ["Cs", "4g", 0, 0.33, 0], ["Tb", "2d", 0, 0.5, 0.5], ["Ac", "4h", 0, 0.1664, 0.5], ["Se", "4i", 0.2508, 0, 0.6957], ["Se", "8j", 0.222, 0.3427, 0.694]], "relaxed_in": "r²SCAN+rVV10", "before_relaxation": {"source": "a calculated one from the Alexandria database", "space_group": "C2/m", "cell": {"a": 7.834, "b": 13.569, "c": 8.819, "beta": 107.23}, "sites": [["Cs", "2a", 0, 0, 0], ["Cs", "4g", 0, 0.3315, 0], ["Tb", "2d", 0, 0.5, 0.5], ["Ac", "4h", 0, 0.1665, 0.5], ["Se", "4i", 0.2488, 0, 0.6929], ["Se", "8j", 0.222, 0.3421, 0.6921]]}}, "notes_on_the_results": {"notes": ["Through its 6 Se, Tb shares edges with 6 Ac. Through its 6 Se, Ac shares edges with 3 Tb and 3 Ac. That count leaves out Cs.", "No moments survive from a start with parallel spins.", "The band gap is indirect, from Γ to the zone-boundary point k = (0, 1, 0). The least direct gap lies at a point near k = (0.52, 0.35, −0.48). Here k is in the reciprocal axes of the conventional cell.", "In VASP's r²SCAN, the gap with spin–orbit coupling is 2.40 eV, against 2.57 eV without it. Its band edges weren't searched for again with spin–orbit coupling, so its gap with that may be too wide."]}, "run_times": {"relaxation_and_ground_state": ["The learned potential PET-OMat, first guess at the structure, which DFT may not use (12 atoms): 10 s on 4 vCPUs (Intel Xeon).", "Our DFT code, r²SCAN+rVV10 single point (12 atoms, 3×3×3 k-mesh, spin-polarised): 2.4 min on 4 vCPUs (Intel Xeon).", "Our DFT code, r²SCAN+rVV10 relaxation, 2 runs (12 atoms): 47 s (100 k-points, 2 steps) and 95 s (3×3×3 k-mesh, 8 steps) on 16 vCPUs (Intel Xeon).", "Our DFT code, r²SCAN+rVV10 single point with band energies, 3 runs (12 atoms, 3×3×3 k-mesh): from 14 s (bands at 45 k-points) to 32 s (bands at 81 k-points) on 16 vCPUs (Intel Xeon), summing to 61 s."]}}